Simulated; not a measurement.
{"formula": "Mg3Cu4Ga2", "space_group": "C2/m", "property": "electric field gradients and quadrupole couplings", "method": {"name": "r²SCAN", "program": "dft", "known_error": "In our tests on 74 crystals, 83 quadrupole couplings of various elements lay typically 10% from the measured ones, and within 25% four times in five, though small ones can be far off."}, "notes": ["The gradients are for atoms at rest. Vzz is the tensor's principal value of largest size. A coupling is the size of eQVzz/h, for the isotope's tabulated quadrupole moment Q (Stone, IAEA, INDC(NDS)-0833, 2021). A site's number counts its element's sites in the structure's order."], "caution": "Some of these results are doubtful; see the notes after them.", "structure": {"cell": {"a": 9.109, "b": 4.13, "c": 7.728, "beta": 98.85}, "sites": [["Mg", "2a", 0, 0, 0], ["Mg", "4i", 0.3859, 0, 0.6144], ["Cu", "4i", 0.0922, 0, 0.6296], ["Cu", "4i", 0.2737, 0, 0.9166], ["Ga", "4i", 0.2993, 0, 0.2372]], "relaxed_in": "r²SCAN", "starting_structure": "a calculated one from the Alexandria database"}, "values": {"sites": {"Mg1": {"Vzz_1e21_V_per_m2": -1.55, "asymmetry": 0.39, "isotope": "25Mg", "quadrupole_coupling_size_MHz": 7.44, "highest_NQR_line_MHz": 2.17}, "Mg2": {"Vzz_1e21_V_per_m2": -0.9, "asymmetry": 0.9, "isotope": "25Mg", "quadrupole_coupling_size_MHz": 4.35, "highest_NQR_line_MHz": 1.17}, "Cu1": {"Vzz_1e21_V_per_m2": 5.17, "asymmetry": 0.85, "Vzz_axis": "at 89° to its shortest bond (to Cu)", "isotope": "63Cu", "quadrupole_coupling_size_MHz": 27.5, "highest_NQR_line_MHz": 15.3}, "Cu2": {"Vzz_1e21_V_per_m2": 4.55, "asymmetry": 0.38, "Vzz_axis": "towards a neighbouring Mg", "isotope": "63Cu", "quadrupole_coupling_size_MHz": 24.2, "highest_NQR_line_MHz": 12.4}, "Ga": {"Vzz_1e21_V_per_m2": 12.0, "asymmetry": 0.35, "isotope": "69Ga", "quadrupole_coupling_size_MHz": 49.4, "highest_NQR_line_MHz": 25.2}}}, "ground_state": {"method": "r²SCAN", "program": "dft", "energy_above_hull_meV_per_atom": 94, "magnetic_order": "none"}, "notes_on_the_results": {"notes": ["By Löwdin's projections, Cu1's d orbitals hold 9.80 electrons, and dxy + dx²−y² − (dxz + dyz)/2 − dz² is −0.05, with z along the axis of Vzz; Cu2's d orbitals hold 9.77 electrons, and dxy + dx²−y² − (dxz + dyz)/2 − dz² is −0.06, with z along the axis of Vzz. These counts move charge from anions to cations, so they compare only between sites with like neighbours, and to about 0.03 electron. A positive imbalance makes Vzz more positive, but uneven p orbitals, which aren't counted, often outweigh it.", "At Mg1, Mg2 and Ga, a coarser mesh of k-points may change the gradient by up to a quarter, or by 0.04 × 10²¹ V/m² where it is small.", "Where the asymmetry is near 1, Vzz's sign and axis say little."]}, "run_times": {"this_property": ["r²SCAN single point with electric field gradients, 2 runs (9 atoms): 43 s (1,470 k-points) and 69 s (2,880 k-points) on 16 vCPUs (Intel Xeon).", "r²SCAN single point (9 atoms, 675 k-points): 16 s on 16 vCPUs (AMD EPYC).", "Together these used 34 vCPU-minutes."]}}